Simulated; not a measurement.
{"formula": "YInO3", "space_group": "P6_3/mmc", "property": "spin–orbit splittings at the band edges", "method": {"name": "r²SCAN with spin–orbit coupling", "program": "dft", "known_error": "In our tests on 11 semiconductors with no atom heavier than tellurium, r²SCAN's split-off energies were typically 5% under the measured ones (in Carrier and Wei, arXiv:cond-mat/0403409), while its gaps are usually too narrow, and its spin splittings have had only one test against measurement (Sakano et al., arXiv:1205.3005)."}, "notes": ["The bands, and so the gap, were made self-consistent with spin–orbit coupling, with no atom moved.", "The crystal has an inversion, which with time reversal keeps every level twofold, so no band's spins are split.", "Coordinates of k are in the reciprocal axes of the conventional cell.", "The remaining notes are on the crystal's structure and ground state.", "The gap in r²SCAN is typically 20 to 30% too narrow, by our tests."], "caution": "The crystal's structure or ground state is in some doubt; see the notes after the results.", "structure": {"cell": {"a": 3.639, "c": 12.33}, "sites": [["Y", "2a", 0, 0, 0], ["In", "2c", "1/3", "2/3", 0.25], ["O", "2b", 0, 0, 0.25], ["O", "4f", "1/3", "2/3", 0.0789]], "relaxed_in": "r²SCAN", "starting_structure": "a calculated one from the Alexandria database"}, "values": {"r²SCAN_gap_without_the_coupling_eV": 2.64, "r²SCAN_gap_with_the_coupling_eV": 2.64, "valence_top_at": "near k = (0.21, 0.19, 0)", "conduction_bottom_at": "Γ", "valence_spin_splitting_meV": 0, "valence_spin_splitting_coefficient_α_eV_Å": 0, "conduction_spin_splitting_meV": 0, "conduction_spin_splitting_coefficient_α_eV_Å": 0}, "measured": ["Measured on YInO3 (P63cm): band gap 3.8 eV (powder, diffuse reflectance edge)."], "ground_state": {"method": "r²SCAN", "program": "dft", "energy_above_hull_meV_per_atom": 26, "magnetic_order": "none"}, "notes_on_the_results": {"notes": ["Without the coupling, neither edge is a threefold level that lies clear of the other bands, so no split-off energy is given.", "The remaining notes are on the crystal's structure and ground state.", "Another structure of this formula, a measured one (COD 4031663) in space group P6_3cm, lies 22 meV per atom below the crystal."]}, "run_times": {"this_property": ["r²SCAN+SOC single point with band energies (10 atoms, 98 k-points, with a search for the band edges over many further k-points): 6 s on 16 vCPUs (AMD EPYC)."]}}